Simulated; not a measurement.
{"formula": "MgCu6Si2", "space_group": "P4/mmm", "property": "plasma frequency and Fermi velocity", "method": {"name": "r²SCAN", "program": "The DFT code and BoltzTraP2 26.3.1", "known_error": "In our tests on 28 metals, its plasma frequencies missed the measured ones by 13% in the median and were mostly too high, most of all in the magnets Fe and FeSn, at 1.7 and 2.6 times the measured."}, "notes": ["BoltzTraP2 interpolated the bands from 168 irreducible k-points. The sums over the Fermi surface are at 300 K, without spin–orbit coupling. The plasma frequency is Drude's, unscreened. All electrons are taken to have one mean free path λ, which isn't calculated. Correlations that make electrons heavier are left out."], "values": {"plasma_frequency_eV": 6.25, "rms_fermi_velocity_1e5_m_per_s": 8.37, "resistivity_times_mean_free_path_1e-16_ohm_m2": 11.1, "lowest_plasma_frequency_eV": 5.16, "highest_plasma_frequency_eV": 6.73, "resistivity_times_mean_free_path_along_best_axis_1e-16_ohm_m2": 9.78, "resistivity_times_mean_free_path_along_worst_axis_1e-16_ohm_m2": 15.3}, "structure": {"cell": {"a": 3.966, "c": 7.694}, "sites": [["Mg", "1a", 0, 0, 0], ["Cu", "1b", 0, 0, 0.5], ["Cu", "1d", 0.5, 0.5, 0.5], ["Cu", "4i", 0, 0.5, 0.304], ["Si", "2h", 0.5, 0.5, 0.1493]], "relaxed_in": "r²SCAN", "starting_structure": "a calculated one from the Alexandria database"}, "ground_state": {"method": "r²SCAN", "program": "dft", "energy_above_hull_meV_per_atom": 107, "magnetic_order": "none"}, "notes_on_the_results": {"notes": ["The plasma frequency is 6.73 eV in the ab plane and 5.16 along c, with a root mean square of 6.25. On their own k-mesh, these sums have 0.29 states per eV and atom at the Fermi level.", "The resistivity times λ is 9.78 × 10⁻¹⁶ Ω m² in the ab plane and 15.3 along c, with a harmonic mean of 11.1."]}, "run_times": {"this_property": ["r²SCAN single point with band energies, 2 runs (9 atoms, 384 k-points): 15 s (bands at 72 k-points) and 16 s (bands at 168 k-points) on 4 vCPUs (Intel Xeon).", "r²SCAN single point with band energies (9 atoms, 384 k-points, bands at 320 k-points): 16 s on 16 vCPUs (AMD EPYC).", "BoltzTraP2, band interpolation and Boltzmann transport, 2 runs (9 atoms, 5 bands): 11 s (72 irreducible k-points) and 17 s (168 irreducible k-points) on 4 vCPUs (AMD EPYC).", "Together these used 8.2 vCPU-minutes."]}}